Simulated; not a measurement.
{"formula": "Al2O3", "space_group": "C2/c", "property": "elastic stiffness", "method": {"name": "r²SCAN, from the stresses under strains of about 1% with the atoms relaxed, at 0 K", "program": "dft", "known_error": "In our tests of r²SCAN on semiconductors and insulators without moments, the bulk modulus was typically 6% from the measured one (167 crystals), and the shear modulus 4%, mostly too high (57)."}, "notes": ["The constants are the independent ones, in Voigt's notation, with x along a and y in the plane of a and b.", "The first three moduli are a polycrystal's, as Hill's means of Reuss's and Voigt's bounds, and they give the sound speeds and the Debye temperature. The hydrostatic bulk modulus is a single crystal's, in the limit of zero pressure. The minimum conductivity is Cahill's estimate of what vibrations alone would carry in the same solid fully disordered, at high temperature, and isn't the crystal's.", "An elastically stable crystal can still have unstable vibrations.", "The remaining notes are on the crystal's structure and ground state.", "The gap in r²SCAN is typically 20 to 30% too narrow, by our tests."], "values": {"bulk_modulus_GPa": 216, "shear_modulus_GPa": 123, "young_modulus_GPa": 311, "poisson_ratio": 0.26, "elastically_stable": true, "elastic_constants_GPa": {"C11": 336, "C12": 161, "C13": 163, "C22": 332, "C23": 168, "C33": 301, "C44": 163, "C55": 164, "C66": 174, "C15": 16.2, "C25": -0.3, "C35": 16.8, "C46": 10.0}, "density_g_per_cm3": 3.68, "hydrostatic_bulk_modulus_GPa": 216, "bulk_modulus_bounds_GPa": [216, 217], "shear_modulus_bounds_GPa": [115, 132], "universal_anisotropy_index": 0.76, "bulk_over_shear_modulus": 1.75, "young_moduli_along_x_y_z_GPa": [227, 217, 189], "linear_compressibilities_along_x_y_z_per_TPa": [1.45, 1.41, 1.77], "longitudinal_sound_speed_km_per_s": 10.2, "transverse_sound_speed_km_per_s": 5.78, "mean_sound_speed_km_per_s": 6.43, "debye_temperature_K": 914, "minimum_lattice_thermal_conductivity_W_per_m_K": 2.8}, "measured": ["Measured on Al2O3 (corundum, R-3c): Debye temperature 1040 K (approximate value).", "Measured on Al2O3 (corundum, R-3c): Debye temperature 1030 K (298 K, from elastic constants, from room-temperature elastic moduli).", "Measured on Al2O3 (phase not stated): Debye temperature 930 K (calorimetric).", "Measured on Al2O3 (R-3c): Poisson's ratio 0.235 (isotropic average of measured elastic constants).", "Measured on Al2O3 (α, R-3c): Poisson's ratio 0.27 (ceramic, ~99% pure).", "Measured on Al2O3 (alumina): Poisson's ratio 0.22 (298 K).", "Measured on Al2O3 (R-3c): Young's modulus 390 GPa (99% Al2O3 ceramic).", "Measured on Al2O3 (phase not stated): Young's modulus 379 GPa (fibre).", "Measured on Al2O3 (phase not stated): Young's modulus 370 GPa (ceramic).", "Measured on Al2O3 (corundum, R-3c): bulk modulus 254 GPa (polycrystal, 298 K).", "Measured on Al2O3 (R-3c): bulk modulus 255 GPa.", "Measured on Al2O3 (trigonal, R-3c): bulk modulus 251 GPa (polycrystal, 293 K).", "Measured on Al2O3 (phase not stated): density 4 g/cm³ (300 K).", "Measured on Al2O3 (R-3c): density 3.9 g/cm³ (Dupont fibre).", "Measured on Al2O3 (phase not stated): density 4 g/cm³ (fibre).", "Measured on Al2O3 (R-3c): longitudinal speed of sound 10.7 km/s (ceramic, hot-pressed, density 3.92 g/cm3, ultrasonic velocity).", "Measured on Al2O3 (R-3c): longitudinal speed of sound 10.845 km/s (polycrystal, Lucalox).", "Measured on Al2O3 (R-3c): longitudinal speed of sound 10.845 km/s (polycrystal, 298 K, sintered, ultrasonic interference).", "Measured on Al2O3 (α, R-3c): shear modulus 152 GPa (99.5% purity commercial ceramic).", "Measured on Al2O3 (phase not stated): shear modulus 163 GPa (polycrystal, 298 K).", "Measured on Al2O3 (α (corundum), R-3c): shear modulus 159 GPa (ceramic, 99.9% pure).", "Measured on Al2O3 (corundum, R-3c): transverse speed of sound 6.37 km/s (isotropic polycrystalline average).", "Measured on Al2O3 (sapphire, R-3c): transverse speed of sound 6.42 km/s.", "Measured on Al2O3 (phase not stated): transverse speed of sound 6.373 km/s (polycrystal, 298 K, sintered, density 3.972 g/cm3, ultrasonic interferometry)."], "structure": {"cell": {"a": 7.93, "b": 7.917, "c": 12.293, "beta": 107.69}, "sites": [["Al", "4a", 0, 0, 0], ["Al", "4e", 0, 0.1242, 0.25], ["Al", "8f", 0.0892, 0.2595, 0.6599], ["Al", "8f", 0.1652, 0.4864, 0.3421], ["Al", "8f", 0.1725, 0.3646, 0.0825], ["O", "8f", 0.0047, 0.238, 0.9951], ["O", "8f", 0.0791, 0.4983, 0.6695], ["O", "8f", 0.0909, 0.0128, 0.6637], ["O", "8f", 0.1505, 0.2659, 0.8251], ["O", "8f", 0.1733, 0.2571, 0.3239], ["O", "8f", 0.2405, 0.0085, 0.0042]], "relaxed_in": "r²SCAN", "starting_structure": "a calculated one from the Alexandria database"}, "ground_state": {"method": "r²SCAN", "program": "dft", "energy_above_hull_meV_per_atom": 44, "magnetic_order": "none"}, "notes_on_the_results": {"notes": ["The remaining notes are on the crystal's structure and ground state.", "The crystal lies 44 meV per atom above another structure of this formula, a measured one (COD 2300448) in space group R-3c."]}, "run_times": {"this_property": ["r²SCAN relaxation in a fixed cell for the elastic constants, 9 runs (40 atoms, 48 k-points): from 8 s (1 step) to 28 s (4 steps) on 16 vCPUs, summing to 3.0 min."]}}